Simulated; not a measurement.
{"formula": "ZnInGaTe2Se2", "space_group": "P1", "property": "Raman spectrum", "method": {"name": "harmonic modes at Γ, from force constants by displacements in r²SCAN+rVV10, and Born charges and Raman tensors by perturbation theory in r²SCAN, with Placzek's formula for a powder's areas at 532 nm and 300 K, off resonance", "program": "The DFT code, with our own scripts for the modes, their symmetries and their areas", "known_error": "In our tests on 40 insulators, half of 110 measured Raman lines were met within 1.4%, and nine in ten within 7%; the line of largest area was the one that is measured strongest in 8 of 10 crystals (whose spectra we took from memory), and no efficiency was set against a measured one."}, "notes": ["Strongest means of largest area. Widths aren't calculated, and a narrow line may stand taller.", "Only a few kinds of bond are examined in naming a mode's motion, so it may also stretch others.", "Stability away from Γ wasn't calculated.", "The values leave out spin–orbit coupling.", "The remaining notes are on the crystal's structure and ground state.", "The gap in r²SCAN+rVV10 is typically 20 to 30% too narrow, by our tests.", "With spin–orbit coupling a gap in r²SCAN+rVV10 is usually too narrow, so it needn't be nearer the real one than the gap without."], "caution": "Some of these results are doubtful; see the notes after them.", "structure": {"cell": {"a": 5.882, "b": 5.954, "c": 7.055, "alpha": 113.91, "beta": 114.61, "gamma": 89.97}, "sites": [["Zn", "1a", 0, 0, 0], ["In", "1a", 0.5017, 0.4669, 0.0059], ["Ga", "1a", 0.7282, 0.2311, 0.5031], ["Te", "1a", 0.1091, 0.6143, 0.7198], ["Te", "1a", 0.9141, 0.8721, 0.2844], ["Se", "1a", 0.364, 0.3589, 0.2714], ["Se", "1a", 0.6174, 0.0844, 0.7354]], "relaxed_in": "r²SCAN+rVV10", "starting_structure": "a calculated one from the Open Quantum Materials Database"}, "values": {"lines_allowed_by_symmetry": 18, "strongest_line_cm-1": 119, "strongest_line_percent_of_area": 40, "strongest_line_efficiency_1e-9_per_cm_per_sr": 5500, "total_efficiency_1e-9_per_cm_per_sr": 14000, "lines": [{"frequency_cm-1": 63, "symmetry": "A", "area_percent_of_strongest": 21, "kinetic_energy_and_motion": "Te 46%, In 20%, Se 19%"}, {"frequency_cm-1": 64, "symmetry": "A", "area_percent_of_strongest": 27, "kinetic_energy_and_motion": "Te 36%, Se 26%, In 22%"}, {"frequency_cm-1": 71, "symmetry": "A", "area_percent_of_strongest": 9, "kinetic_energy_and_motion": "In 33%, Te 26%, Zn 25%"}, {"frequency_cm-1": 81, "symmetry": "A", "area_percent_of_strongest": 5, "kinetic_energy_and_motion": "Te 26%, Se 23%, Zn 23%"}, {"frequency_cm-1": 82, "symmetry": "A", "area_percent_of_strongest": 12, "kinetic_energy_and_motion": "Te 35%, Zn 22%, Se 17%"}, {"frequency_cm-1": 106, "symmetry": "A", "area_percent_of_strongest": 9, "kinetic_energy_and_motion": "Se 45%, Ga 28%, Te 25%"}, {"frequency_cm-1": 119, "symmetry": "A", "area_percent_of_strongest": 100, "kinetic_energy_and_motion": "Se 55%, Te 43%"}, {"frequency_cm-1": 151, "symmetry": "A", "area_percent_of_strongest": 33, "kinetic_energy_and_motion": "Te 63%, Se 24%"}, {"frequency_cm-1": 162, "symmetry": "A", "area_percent_of_strongest": "<1", "kinetic_energy_and_motion": "Te 57%, Se 21%"}, {"frequency_cm-1": 172, "symmetry": "A", "area_percent_of_strongest": 4, "kinetic_energy_and_motion": "Zn 50%, Te 27%"}, {"frequency_cm-1": 178, "symmetry": "A", "area_percent_of_strongest": 9, "kinetic_energy_and_motion": "Te 47%, In 35%"}, {"frequency_cm-1": 182, "symmetry": "A", "area_percent_of_strongest": 7, "kinetic_energy_and_motion": "Se 45%, Zn 37%; stretches Zn–Se"}, {"frequency_cm-1": 191, "symmetry": "A", "area_percent_of_strongest": 2, "kinetic_energy_and_motion": "Ga 47%, Te 23%, Se 19%"}, {"frequency_cm-1": 195, "symmetry": "A", "area_percent_of_strongest": 3, "kinetic_energy_and_motion": "Se 57%, In 24%"}, {"frequency_cm-1": 201, "symmetry": "A", "area_percent_of_strongest": 2, "kinetic_energy_and_motion": "Zn 37%, In 26%, Se 23%"}, {"frequency_cm-1": 214, "symmetry": "A", "area_percent_of_strongest": 3, "kinetic_energy_and_motion": "Se 60%, Zn 19%; stretches Zn–Se"}, {"frequency_cm-1": 227, "symmetry": "A", "area_percent_of_strongest": 1, "kinetic_energy_and_motion": "Ga 61%, Se 32%; stretches Ga–Se"}, {"frequency_cm-1": 232, "symmetry": "A", "area_percent_of_strongest": "<1", "kinetic_energy_and_motion": "Ga 59%, Se 38%; stretches Ga–Se"}], "optical_modes_by_where_symmetry_allows_them": {"Raman and infrared": "18A"}, "mean_electronic_permittivity": 7.8}, "ground_state": {"method": "r²SCAN+rVV10", "program": "dft", "energy_above_hull_meV_per_atom": 28, "magnetic_order": "none"}, "notes_on_the_results": {"notes": ["In the vibration at 119 cm⁻¹, with the largest move of an atom taken as 0.1 Å, the first-order changes of length include +0.03 Å for Ga–Se (2.43 to 2.44 Å long), +0.03 Å for Zn–Se (2.46 to 2.47 Å long), +0.02 Å for In–Se (2.61 to 2.62 Å long), +0.04 Å for Ga–Te (2.62 Å long), +0.04 to +0.05 Å for Zn–Te (2.63 to 2.64 Å long) and +0.02 Å for In–Te (2.78 to 2.79 Å long).", "For the three strongest lines, the sites with at least 15% of the kinetic energy are: Se2 (28%), Se1 (26%), Te1 (22%) and Te2 (21%) in the A line at 119 cm⁻¹; Te1 (32%) and Te2 (31%) in the A line at 151 cm⁻¹; Te2 (24%), In (22%) and Se1 (16%) in the A line at 64 cm⁻¹. An element's sites are numbered in the structure's order.", "With a least direct gap of only 1.52 eV in r²SCAN+rVV10, the Raman strengths are rough, and in our test a gap of 1.2 eV gave ZnO the wrong strongest line. They grow fast as a gap narrows, so any error in the gap shows in them, and a laser of 2.33 eV that is near the real gap, or above it, gives other strengths, by resonance.", "Polar modes are given at their transverse frequencies, with only the Raman area that is scattered within about 15 cm⁻¹ of those. Their longitudinal and oblique waves scatter at other frequencies, up to 248 cm⁻¹, and are left out of the lines, the total and the shares."]}, "run_times": {"this_property": ["r²SCAN+rVV10 finite-difference Γ-point phonons with their ground state (7 atoms, 96 k-points): 3.7 min on 16 vCPUs (Intel Xeon).", "r²SCAN DFPT permittivity and Born charges with their ground state (7 atoms, 96 k-points, 294-point k-mesh for the density and further k-points of its own for the field's response): 3.3 min on 16 vCPUs (Intel Xeon).", "r²SCAN DFPT Raman tensors and χ⁽²⁾ with their ground state (7 atoms, 4×4×4 k-mesh, 448-point k-mesh for the density and further k-points of its own for the field's response): 31 min on 16 vCPUs (Intel Xeon).", "Together these used 10 vCPU-hours."]}}